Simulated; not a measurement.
{"formula": "MnPd12Cu3", "space_group": "P4/mmm", "property": "magnetic moments under pressure", "method": {"name": "r²SCAN, from cells of slightly less and more volume with the shape and atoms relaxed, at 0 K", "program": "dft", "known_error": "In our tests of r²SCAN on three strongly magnetic metals, the net moment's fall with pressure was within 12% of the measured one in two of them, but three times too small in YFe₂, and in 29 crystals whose d ln m/d ln V was 1 or more, another meta-GGA found no magnetic order in half, and typically differed by a factor of two in the rest."}, "notes": ["The remaining notes are on the crystal's structure and ground state.", "r²SCAN can give a metal moments that are too large, or that the real one lacks, and can choose the wrong order."], "structure": {"cell": {"a": 3.86, "c": 15.366}, "sites": [["Mn", "1a", 0, 0, 0], ["Pd", "1c", 0.5, 0.5, 0], ["Pd", "1d", 0.5, 0.5, 0.5], ["Pd", "2h", 0.5, 0.5, 0.2521], ["Pd", "4i", 0, 0.5, 0.128], ["Pd", "4i", 0, 0.5, 0.3764], ["Cu", "1b", 0, 0, 0.5], ["Cu", "2g", 0, 0, 0.2528]], "relaxed_in": "r²SCAN", "starting_structure": "a calculated one from the Alexandria database"}, "values": {"log_moment_slope_with_log_volume": 0.91, "hydrostatic_bulk_modulus_GPa": 174}, "ground_state": {"method": "r²SCAN", "program": "dft", "energy_above_hull_meV_per_atom": 8, "magnetic_order": "antiferromagnetic"}, "notes_on_the_results": {"notes": ["With 2% less and more volume (steps of 0.02 in ln V), and the shape and atoms relaxed, in the same magnetic order, the pressure changes by +3.67 and −3.30 GPa, which is a bulk modulus of 174 GPa. Each 1% of volume changes a by 0.34% and c by 0.31%.", "The integral of the spin density's size, which is 0.39 μB per atom, changes by −1.74% when squeezed and by +1.89% when stretched, so d ln m/d ln V is 0.91."]}, "run_times": {"this_property": ["r²SCAN relaxation in a fixed cell, 7 runs (32 atoms, 196 k-points, spin-polarised): from 90 s to 10 min (both of those: 1 step) on 16 vCPUs (Intel Xeon), summing to 25 min."]}}